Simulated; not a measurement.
{"material": "amorphous Si₄₈H₂₈C₁₈N₆ at 1.951 g/cm³", "nominal_atomic_percent": {"C": 18.0, "H": 28.0, "N": 6.0, "Si": 48.0}, "how_its_cells_were_made": "Learned potentials (NEPs) cooled 6 melts of about 123 atoms (starting temperature 2900 to 3200 K) at 6.4 to 7.1 K/ps, at the stated density. Of several coolings of each, the amorphous one of lowest energy was annealed by the learned potential PET-MAD. The amorphous ones were 3 from NEP89 and 2 from the NEP fitted to PBEsol. VASP, in r²SCAN+rVV10 without spin, then relaxed each glass's atoms at 0 K. Springs hindered gas molecules from forming while it was hot. The density is an input. So fast a quench leaves far more dangling bonds than a real film has, and the composition may really crystallise or unmix.", "caution": "Some of these results are doubtful; see the notes after them.", "remarks": ["Some of these results are doubtful; see the notes after them."], "cells": 5, "density": {"method": "It's an input.", "g_per_cm3": 1.95}, "pressure": {"method": "The static pressure at that density, in r²SCAN+rVV10 by our DFT code.", "known_error": "It was within 1.5 GPa of VASP's in 19 films. It depends on the quench, and isn't a prediction of a deposited film's stress.", "gpa": -2.2}, "thermal_conductivity": {"method": "Calculated by the harmonic theory of Allen and Feldman, in r²SCAN+rVV10 without spin, by our plane-wave PAW DFT code. That relaxed each cell's atoms again at its volume, to 0.003 eV/Å, and found its force constants by perturbation theory, at 500 eV and the k-point (¼, ¼, ¼). They were interpolated to 4×4×4 wavevectors. The long-ranged forces of the Born charges are left out in every cell, where the filled and empty levels at that k-point, which may be a defect's, lie within 0.5 eV, and the levels there are smeared by 0.05 eV. A mode's diffusivity sums its couplings to the others by the heat flux, and we gave that sum's delta function a Gaussian's standard deviation of 1.2 to 1.4 meV, which is four spacings of the lower half of the modes. The modes have Bose–Einstein statistics, and the structure is frozen at every temperature. Anharmonicity, the long free paths of sound waves, any electrons' heat and a film's interfaces are left out.", "known_error": "It failed its check, and can read far too low. For 17 films of silicon nitride, silicon and carbon at room temperature, it gave a median 0.7 of the measured value, and 0.4 to 1.0 for eight in ten. It told them apart no better than one constant does. Hydrogenated silicon came out at a third of the measured value, and a bulk diamond-like carbon at under a tenth. Three carbon films read 0.8 to 1.5 at room temperature, and 0.4 to 0.9 at 100 K.", "numerical_tests": "In tests on ten networks' cells, more k-points moved the value at 300 K by 1% or less, and the Born charges' forces by up to 3%. Twice the atoms raised silicon's by 11%. VASP's force constants, with our own sum, agreed within about 1% in one cell.", "at_300_k_w_per_m_k": 0.518, "its_standard_error_over_the_cells": 0.02, "by_cell_at_300_k_w_per_m_k": {"1": 0.489, "2": 0.578, "3": 0.468, "4": 0.539, "5": 0.514}, "thermal_diffusivity_at_300_k_mm2_per_s": 0.311, "by_temperature_w_per_m_k": {"100 K": 0.283, "150 K": 0.385, "200 K": 0.449, "250 K": 0.49, "300 K": 0.518, "400 K": 0.551, "500 K": 0.569, "600 K": 0.58}}, "minimum_thermal_conductivity": {"method": "Cahill and Pohl's formula, for comparison, with the speeds of sound from Voigt's averages of VASP's r²SCAN+rVV10 elastic constants. For those a learned potential proposed how the ions follow a strain.", "known_error": "For 17 films, the value at 300 K was a median 0.75 of the measured one, and 0.55 to 1.5 for eight in ten. It told them apart no better than one constant does.", "longitudinal_and_transverse_speeds_km_per_s": [6.68, 4.03], "at_300_k_w_per_m_k": 1.2, "at_high_temperature_w_per_m_k": 1.4}, "thermodynamics": {"method": "Our harmonic sums over the same r²SCAN+rVV10 modes of our DFT code, at constant volume.", "known_error": "They weren't checked against measurements. They leave out anharmonicity, expansion, the glass transition and the configurational entropy.", "heat_capacity_j_per_g_k": {"100 K": 0.301, "150 K": 0.48, "200 K": 0.63, "250 K": 0.753, "300 K": 0.853, "400 K": 1.0, "500 K": 1.1, "600 K": 1.17}, "vibrational_entropy_at_300_k_j_per_k_and_mole_of_atoms": 13.4, "zero_point_energy_mev_per_atom": 133.0}, "vibrations": {"method": "Our sums over the same harmonic r²SCAN+rVV10 modes and Allen–Feldman diffusivities of our DFT code, with the cells pooled. A participation ratio is 1 where all atoms share a mode's energy equally.", "known_error": "They weren't checked against measurements. In four cells of various glasses, VASP's wavenumbers agreed within about 5 cm⁻¹ (root mean square). So small a cell describes the lowest band poorly, and overstates a localised mode's participation ratio.", "columns": ["per cent of the modes", "their mean diffusivity in mm²/s", "per cent of the conductivity at 300 K", "their mean participation ratio at Γ"], "by_wavenumber_per_cm": {"0 to 200": [17.2, 0.539, 50.4, 0.28], "200 to 400": [23.6, 0.344, 38.6, 0.33], "400 to 600": [17.6, 0.124, 8.1, 0.21], "600 to 800": [14.1, 0.06, 2.0, 0.13], "800 to 1000": [10.8, 0.05, 0.8, 0.09], "1000 to 1200": [2.6, 0.005, 0.0, 0.03], "1200 to 1400": [2.7, 0.002, 0.0, 0.04], "1400 to 1600": [2.1, 0.002, 0.0, 0.03], "1600 to 1800": [0.1, 0.0, 0.0, 0.02], "1800 to 2000": [0.1, 0.0, 0.0, 0.01], "2000 to 2200": [2.8, 0.003, 0.0, 0.01], "2200 to 2400": [1.5, 0.007, 0.0, 0.02], "2600 to 2800": [0.1, 0.0, 0.0, 0.01], "2800 to 3000": [1.4, 0.0, 0.0, 0.02], "3000 to 3200": [3.3, 0.001, 0.0, 0.02], "3200 to 3400": [0.1, 0.0, 0.0, 0.01], "3400 to 3600": [0.1, 0.0, 0.0, 0.01]}}, "notes_on_the_results": {"caution": ["Some or all of this glass's cells have partly unmixed, into domains about as wide as a cell. So the values can depend on the cell's size, and needn't be a uniform glass's."], "remarks": ["1 of the 6 melts ended with crystallites or stacked layers, and is left out.", "The cells together hold free molecules, which a real film might lose: 2 C2H6, 3 CH4."]}, "run_times": ["r²SCAN+rVV10 relaxation, perturbation theory and Allen–Feldman sums in our DFT code, 5 runs (123 to 125 atoms): 1,488 to 2,055 s each on 16 vCPUs (AMD EPYC)."]}